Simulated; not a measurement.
{"formula": "Sc6MgHf2", "space_group": "P-6m2", "property": "a calculation that gave no result", "of": {"calculation": "magnetocrystalline anisotropy", "settings": {"functional": "r2SCAN", "self-consistent": false}}, "method": {"name": "magnetocrystalline anisotropy, for the crystal as relaxed in r²SCAN", "program": "dft"}, "notes": ["The remaining notes are on the crystal's structure and ground state.", "r²SCAN can give a metal moments that are too large, or that the real one lacks, and can choose the wrong order."], "structure": {"cell": {"a": 3.251, "c": 23.832}, "sites": [["Sc", "2g", 0, 0, 0.2253], ["Sc", "2g", 0, 0, 0.4356], ["Sc", "2h", "1/3", "2/3", 0.1145], ["Mg", "1a", 0, 0, 0], ["Hf", "2h", "1/3", "2/3", 0.3317]], "relaxed_in": "r²SCAN", "starting_structure": "a calculated one from the Alexandria database"}, "ground_state": {"method": "r²SCAN", "program": "dft", "energy_above_hull_meV_per_atom": 58, "magnetic_order": "antiferromagnetic"}, "notes_on_the_results": {"notes": ["The anisotropy is not settled, since the spins' response to spin–orbit coupling could not be solved."]}, "run_times": {"this_calculation": ["r²SCAN single point with force-theorem magnetic anisotropy, stopped by an error (9 atoms, 288 k-points, spin-polarised): 75 s on 16 vCPUs (AMD EPYC)."]}}